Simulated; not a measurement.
{"formula": "CuGaS2", "space_group": "I-42d", "property": "phonon spectrum", "method": {"name": "harmonic phonons by finite displacements in r²SCAN", "program": "The DFT code for the forces and phonopy 4.13 for the interpolation, with our own scripts for the force constants and sums", "known_error": "In our tests of r²SCAN on insulators without moments, the highest optical frequency at Γ, without any longitudinal shift, was typically 1.3% from the measured one (91 crystals) and the entropy at 298 K 1.2% (62), with nine in ten within about 6 and 4%, but one soft polar mode was 30% too low."}, "notes": ["The force constants are from frozen waves at 4 distinct wavevectors, on a superlattice that is at least 10 Å across.", "The LO–TO splitting is from Born charges and ε∞ found by perturbation theory with r²SCAN.", "The optical frequencies at Γ are without the shift of the longitudinal modes.", "The sums over the modes are given whether or not the crystal survives to each temperature, and leave out anharmonicity and thermal expansion.", "An instability between the calculated wavevectors could be missed, as could a weak one to a uniform strain.", "The Debye temperature is that of a Debye spectrum with the same mean frequency, and can lie far from the usual one, which rests on the sound waves.", "The dispersion's lines are in the reciprocal axes of the conventional cell, and run from Γ up to the wave that doubles the primitive cell. A point with * is interpolated, which is least sure for the lowest branches, and can make a real mode imaginary. At ζ = 0 the longitudinal modes have their shift for that direction.", "Wavevectors q are in the reciprocal axes of the conventional cell.", "The remaining notes are on the crystal's structure and ground state.", "r²SCAN puts Cu's and Ag's filled d levels too high, so such a compound's gap is typically 0.6 to 1.1 eV too narrow, and can close."], "values": {"has_imaginary_modes": false, "highest_frequency_cm-1": 390, "optical_frequencies_at_gamma_cm-1": [84, 84, 101, 107, 121, 121, 168, 168, 198, 255, 267, 267, 298, 310, 327, 327, 350, 353, 353, 355, 361], "highest_longitudinal_frequency_at_gamma_cm-1": 390, "frequencies_at_zone_boundary_cm-1": {"q = (1/2, 1/2, 0)": [70, 70, 74, 74, 80, 80, 109, 109, 155, 155, 182, 182, 263, 263, 278, 278, 324, 324, 340, 340, 358, 358, 360, 360], "q = (1/2, 0, 1/2)": [73, 74, 86, 90, 93, 103, 115, 116, 139, 157, 173, 180, 259, 273, 280, 280, 304, 325, 340, 342, 361, 362, 365, 368], "q = (0, 0, 1)": [74, 74, 83, 83, 93, 93, 96, 96, 148, 148, 178, 178, 266, 266, 278, 278, 335, 335, 337, 337, 348, 348, 371, 371]}, "dispersion_cm-1": {"(ζ, 0, 0)": {"ζ = 0": [0, 0, 0, 84, 84, 101, 107, 121, 121, 168, 168, 198, 255, 267, 275, 297, 310, 327, 343, 350, 353, 355, 361, 371], "ζ = 1/4*": [46, 54, 75, 86, 86, 99, 106, 119, 120, 167, 169, 192, 255, 273, 274, 293, 306, 324, 345, 346, 355, 361, 363, 370], "ζ = 1/2*": [74, 80, 80, 82, 100, 104, 111, 115, 134, 160, 171, 182, 257, 275, 279, 281, 304, 322, 342, 344, 359, 363, 366, 367], "ζ = 3/4*": [75, 80, 80, 89, 93, 100, 100, 106, 150, 151, 174, 178, 263, 270, 278, 281, 315, 328, 339, 347, 353, 358, 368, 368], "ζ = 1": [74, 74, 83, 83, 93, 93, 96, 96, 148, 148, 178, 178, 266, 266, 278, 278, 335, 335, 337, 337, 348, 348, 371, 371]}, "(ζ, ζ, 0)": {"ζ = 0": [0, 0, 0, 84, 84, 101, 107, 121, 121, 168, 168, 198, 255, 267, 275, 297, 310, 327, 343, 350, 353, 355, 361, 371], "ζ = 1/8*": [29, 37, 60, 84, 87, 100, 106, 119, 121, 168, 169, 195, 255, 268, 277, 295, 308, 326, 345, 346, 354, 356, 360, 373], "ζ = 1/4*": [52, 68, 82, 84, 95, 102, 104, 114, 118, 165, 171, 189, 256, 268, 279, 288, 307, 324, 343, 348, 352, 356, 364, 372], "ζ = 3/8*": [67, 74, 76, 81, 87, 89, 103, 114, 138, 162, 176, 185, 258, 267, 278, 281, 315, 325, 343, 343, 355, 356, 363, 365], "ζ = 1/2": [70, 70, 74, 74, 80, 80, 109, 109, 155, 155, 182, 182, 263, 263, 278, 278, 324, 324, 340, 340, 358, 358, 360, 360]}, "(0, 0, ζ)": {"ζ = 0": [0, 0, 0, 84, 84, 103, 107, 121, 121, 168, 168, 198, 267, 267, 274, 297, 310, 327, 327, 350, 353, 353, 355, 390], "ζ = 1/4*": [24, 24, 42, 84, 84, 102, 105, 118, 118, 170, 170, 195, 267, 267, 273, 296, 313, 329, 329, 346, 352, 352, 359, 388], "ζ = 1/2*": [46, 46, 78, 83, 83, 101, 103, 111, 111, 173, 173, 185, 267, 267, 272, 292, 320, 332, 332, 342, 351, 351, 363, 383], "ζ = 3/4*": [65, 65, 82, 82, 92, 97, 102, 102, 122, 169, 176, 176, 267, 267, 273, 285, 328, 336, 336, 339, 349, 349, 367, 377], "ζ = 1": [74, 74, 83, 83, 93, 93, 96, 96, 148, 148, 178, 178, 266, 266, 278, 278, 335, 335, 337, 337, 348, 348, 371, 371]}}, "density_of_states": {"bin_width_cm-1": 20, "percent_of_modes": [0, 0, 1, 8, 13, 11, 1, 3, 8, 3, 0, 0, 2, 10, 4, 4, 6, 14, 10, 0]}, "mean_frequency_cm-1": 217, "mean_frequency_by_element_cm-1": {"Cu": 119, "Ga": 181, "S": 285}, "debye_temperature_of_the_mean_frequency_K": 417, "widest_gap_cm-1": 56, "branch_groups": [{"branches": 12, "range_cm-1": [0, 198], "kinetic_energy_percent": {"Cu": 46, "Ga": 37, "S": 17}}, {"branches": 4, "range_cm-1": [254, 297], "kinetic_energy_percent": {"S": 86, "Cu": 11}}, {"branches": 8, "range_cm-1": [304, 390], "kinetic_energy_percent": {"S": 82, "Ga": 17}}], "zero_point_energy_meV_per_atom": 40.4, "vibrational_free_energy_meV_per_atom": {"50 K": 40, "100 K": 37, "200 K": 21, "298 K": -5, "600 K": -124, "1000 K": -342}, "vibrational_entropy_J_per_K_mol_atoms": {"50 K": 3.0, "100 K": 9.3, "200 K": 20.8, "298 K": 29.2, "600 K": 45.7, "1000 K": 58.2}, "isochoric_heat_capacity_J_per_K_mol_atoms": {"50 K": 6.0, "100 K": 12.7, "200 K": 19.9, "298 K": 22.4, "600 K": 24.3, "1000 K": 24.7}, "isochoric_specific_heat_at_298_K_J_per_g_K": 0.453, "mean_on_site_force_constant_N_per_m": {"Cu": 66, "Ga": 177, "S": 168}, "rms_displacement_along_one_axis_at_298_K_Å": {"Cu": 0.116, "Ga": 0.088, "S": 0.087}, "rms_displacement_along_one_axis_at_0_K_Å": {"Cu": 0.052, "Ga": 0.042, "S": 0.048}, "rms_displacement_by_axis_at_298_K_Å": {"Cu": {"c": 0.116, "perpendicular to c": 0.115}, "Ga": {"c": 0.087, "perpendicular to c": 0.089}, "S": {"c": 0.087, "perpendicular to c": 0.086}}}, "measured": ["The measured highest zone-centre phonon that isn't an LO mode is 372 cm⁻¹, a mean of published values (quoted by Romero et al., arXiv:1102.0819, 2011).", "A measured frequency includes anharmonicity, which a harmonic one leaves out, and a mode that the measurement doesn't see can lie higher.", "Measured: Debye temperature 356 K (single crystal).", "Measured: Debye temperature 356 K (limit T to 0 K).", "Measured: heat capacity 89.2 J/(mol K) (single crystal).", "Measured: heat capacity 89.2 J/(mol K), or 22.3 J/(K·mol of atoms) (single crystal).", "Measured: heat capacity 22.3 J/(K·mol of atoms) (single crystal).", "Measured: highest zone-centre phonon 372 cm⁻¹ (chalcopyrite, Raman spectroscopy)."], "structure": {"cell": {"a": 5.319, "c": 10.511}, "sites": [["Cu", "4a", 0, 0, 0], ["Ga", "4b", 0, 0, 0.5], ["S", "8d", 0.25, 0.25, 0.125]], "relaxed_in": "r²SCAN", "starting_structure": "a measured one from the Crystallography Open Database"}, "ground_state": {"method": "r²SCAN", "program": "dft", "energy_above_hull_meV_per_atom": 0, "magnetic_order": "none"}, "notes_on_the_results": {"notes": ["The zone's boundary is listed only where a wave doubles the cell. The softest mode there has 66% of its kinetic energy on Cu, 21% on S and 13% on Ga. Cu moves furthest."]}, "run_times": {"this_property": ["r²SCAN single point, 9 runs (8 atoms, 6×6×6 k-mesh): 12 to 39 s each on 4 vCPUs (AMD EPYC), summing to 3.8 min.", "r²SCAN single point, 23 runs (16 atoms, 108 k-points): 13 to 28 s each on 16 vCPUs (AMD EPYC), summing to 6.3 min.", "r²SCAN DFPT permittivity and Born charges with their ground state (8 atoms, 147 k-points, further k-points of its own for the field's response): 19 s on 16 vCPUs (AMD EPYC).", "phonopy, phonon spectrum and thermal properties from given force constants (8 atoms): 2 s on 4 vCPUs (AMD EPYC).", "phonopy, phonon density of states from given force constants (8 atoms): 2 s on 4 vCPUs (AMD EPYC).", "phonopy, phonon dispersion from given force constants (8 atoms): 2 s on 4 vCPUs (AMD EPYC).", "Together these used 2.0 vCPU-hours."]}}